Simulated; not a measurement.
{"formula": "TiPdAuAl", "space_group": "F-43m", "property": "relaxed structure and formation energy", "method": {"name": "r²SCAN", "program": "our DFT code", "known_error": "On alloys and other crystals with few anions or none in our tests, it missed measured formation enthalpies by 0.05 eV per atom and volumes by 1.5% on average. Its competing phases and elements may have used any of our builds. Put on one zero, their energies agreed within 0.13 meV per atom in nine of ten, but about one magnetic run in fifty ended in another state."}, "notes": ["A learned potential took the relaxation's first steps, and DFT finished it. No distortion of lower symmetry was looked for, except any that an order of spins or orbitals brings, so the crystal may be unstable against one.", "The values with spin–orbit coupling rest on a further run, with no atom moved. All the others leave it out. In our tests on six compounds, our DFT code and VASP differed by 0.01 eV per atom on average in the coupling's effect on the formation energy.", "The hull is built from a list of measured and predicted phases of these elements, in the same method. Most of those were relaxed by a learned potential and then loosely by DFT, which in a few left the potential's cell as it was.", "In our tests the cohesive energies of 22 transition metals missed by 0.4 eV per atom on average, and a compound carries its elements' errors in proportion.", "The states at the Fermi level are averaged over about 0.1 eV.", "The formation energy is relative to ω-Ti (lower in r²SCAN than its usual form), fcc Pd (ferromagnetic in r²SCAN, unlike the real metal; the moments lower that metal by about 10 meV per Pd atom), fcc Au and fcc Al.", "Our list of phases has no other structure of this formula, so none was compared."], "structure": {"cell": {"a": 6.31}, "sites": [["Ti", "4a", 0, 0, 0], ["Pd", "4c", 0.25, 0.25, 0.25], ["Au", "4d", 0.75, 0.75, 0.75], ["Al", "4b", 0.5, 0.5, 0.5]], "relaxed_in": "r²SCAN", "before_relaxation": {"source": "a calculated one from the Alexandria database", "space_group": "F-43m", "cell": {"a": 6.354}, "sites": [["Ti", "4a", 0, 0, 0], ["Pd", "4c", 0.25, 0.25, 0.25], ["Au", "4d", 0.75, 0.75, 0.75], ["Al", "4b", 0.5, 0.5, 0.5]]}}, "values": {"formation_energy_eV_per_atom": -0.624, "energy_above_hull_meV_per_atom": 78, "cohesive_energy_eV_per_atom": 4.57, "band_gap_eV": 0.0, "states_at_fermi_level_per_eV_per_atom": 0.56, "unenhanced_sommerfeld_coefficient_mJ_per_K2_per_mol_of_atoms": 1.31, "density_g_per_cm3": 10.0, "volume_Å3_per_atom": 15.71, "magnetic_order": "none", "formation_energy_with_spin_orbit_eV_per_atom": -0.643, "band_gap_with_spin_orbit_eV": 0.0, "states_at_fermi_level_with_spin_orbit_per_eV_per_atom": 0.56, "dimensions_of_bonding": 3, "is_polar": false, "nearest_neighbours_Å": {"Pd–Al": 2.73, "Ti–Au": 2.73}, "neighbours": {"Ti": "4 Au at 2.73 Å, 4 Pd at 2.73 Å and 6 Al at 3.16 Å", "Pd": "4 Al at 2.73 Å, 4 Ti at 2.73 Å and 6 Au at 3.16 Å", "Au": "4 Ti at 2.73 Å, 4 Al at 2.73 Å and 6 Pd at 3.16 Å", "Al": "4 Pd at 2.73 Å, 4 Au at 2.73 Å and 6 Ti at 3.16 Å"}, "lowest_mixture_of_other_formulas": [{"formula": "PdAl", "space_group": "P2_13", "share_of_atoms": 0.5, "formation_energy_eV_per_atom": -0.926, "structure_is_from": "the Materials Project"}, {"formula": "TiAu", "space_group": "Pmma", "share_of_atoms": 0.5, "formation_energy_eV_per_atom": -0.478, "structure_is_from": "the Materials Project"}], "energy_above_that_mixture_meV_per_atom": 78}, "notes_on_the_results": {"notes": ["No lower state came from starting with parallel or opposed spins."]}, "run_times": {"relaxation_and_ground_state": ["The learned potential PET-MAD, first guess at the structure, which DFT may not use (4 atoms): 11 s on 4 vCPUs (AMD EPYC).", "Our DFT code, r²SCAN single point, 7 runs: from 5 s (4 atoms, 8×8×8 k-mesh, light settings) to 19 s (8 atoms, 256 k-points, spin-polarised, light settings) on 4 vCPUs (AMD EPYC), summing to 71 s.", "Our DFT code, r²SCAN relaxation, 2 runs (4 atoms): 11 s (9×9×9 k-mesh, 4 steps) and 17 s (15×15×15 k-mesh, 3 steps) on 4 vCPUs (AMD EPYC).", "Our DFT code, r²SCAN single point with band energies (4 atoms, 9×9×9 k-mesh, bands at 132 k-points): 12 s on 4 vCPUs (AMD EPYC).", "Our DFT code, r²SCAN single point with density of states (4 atoms, 13×13×13 k-mesh): 11 s on 4 vCPUs (AMD EPYC).", "Our DFT code, r²SCAN+SOC single point with density of states (4 atoms, 13×13×13 k-mesh): 10 s on 16 vCPUs (AMD EPYC).", "Together these used 12 vCPU-minutes."]}}